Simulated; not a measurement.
{"formula": "In8As7P", "space_group": "F-43m", "property": "phonon spectrum", "method": {"name": "harmonic phonons by finite displacements in r²SCAN+rVV10", "program": "The DFT code for the forces and phonopy 4.13 for the interpolation, with our own scripts for the force constants and sums", "known_error": "In our tests of r²SCAN on insulators without moments, the highest optical frequency at Γ, without any longitudinal shift, was typically 1.3% from the measured one (91 crystals) and the entropy at 298 K 1.2% (62), with nine in ten within about 6 and 4%, but one soft polar mode was 30% too low."}, "notes": ["The force constants are from frozen waves at 3 distinct wavevectors, on a superlattice that is at least 17 Å across.", "The band gap in r²SCAN+rVV10 is too small for Born charges, so the LO–TO splitting is left out near Γ, and the top of each band of modes may be too low. So may the highest frequency, and any gap between the bands may be too wide or not be real.", "The sums over the modes are given whether or not the crystal survives to each temperature, and leave out anharmonicity and thermal expansion.", "An instability between the calculated wavevectors could be missed, as could a weak one to a uniform strain.", "The Debye temperature is that of a Debye spectrum with the same mean frequency, and can lie far from the usual one, which rests on the sound waves.", "The dispersion's lines are in the reciprocal axes of the conventional cell, and run from Γ up to the wave that doubles the primitive cell. A point with * is interpolated, which is least sure for the lowest branches, and can make a real mode imaginary. Without the LO–TO splitting, its longitudinal modes may be too low at ζ = 0, and any interpolated point is less sure."], "caution": "Some of these results are doubtful; see the notes after them.", "structure": {"cell": {"a": 12.114}, "sites": [["In", "16e", 0.1251, 0.1251, 0.1251], ["In", "16e", 0.6228, 0.6228, 0.6228], ["As", "4a", 0, 0, 0], ["As", "24g", 0.5004, 0.25, 0.25], ["P", "4b", 0.5, 0.5, 0.5]], "relaxed_in": "r²SCAN+rVV10", "starting_structure": "an ordered model of a disordered alloy, made by putting other elements into a structure from the Materials Project or the Crystallography Open Database and relaxing it with the learned potential PET-OMat"}, "values": {"has_imaginary_modes": false, "highest_frequency_cm-1": 311, "optical_frequencies_at_gamma_cm-1": [43, 43, 43, 43, 43, 43, 43, 43, 52, 52, 52, 55, 55, 55, 153, 155, 155, 155, 171, 171, 171, 203, 203, 203, 209, 211, 211, 211, 214, 214, 214, 215, 215, 216, 216, 216, 217, 217, 217, 219, 219, 219, 299, 299, 299], "frequencies_at_zone_boundary_cm-1": {"L": [36, 36, 37, 37, 51, 51, 52, 54, 56, 56, 71, 71, 71, 74, 74, 76, 101, 103, 141, 142, 142, 143, 143, 143, 200, 200, 200, 204, 204, 206, 213, 214, 214, 215, 215, 216, 216, 217, 222, 222, 226, 228, 228, 229, 229, 301, 301, 311], "X": [49, 49, 49, 49, 50, 51, 54, 54, 66, 66, 72, 73, 74, 74, 79, 82, 104, 107, 125, 128, 128, 128, 150, 150, 189, 189, 203, 205, 205, 207, 213, 214, 214, 214, 215, 215, 219, 221, 222, 222, 229, 230, 231, 231, 231, 304, 304, 310]}, "dispersion_cm-1": {"(ζ, 0, 0)": {"ζ = 0": [0, 0, 0, 43, 43, 43, 43, 43, 43, 43, 43, 52, 52, 52, 55, 55, 55, 153, 155, 155, 155, 171, 171, 171, 203, 203, 203, 209, 211, 211, 211, 214, 214, 214, 215, 215, 216, 216, 216, 217, 217, 217, 219, 219, 219, 299, 299, 299], "ζ = 1/2*": [30, 30, 47, 47, 47, 47, 55, 55, 55, 57, 58, 58, 59, 62, 62, 66, 69, 140, 142, 142, 142, 147, 161, 162, 195, 195, 205, 207, 207, 208, 213, 215, 215, 215, 217, 217, 217, 219, 219, 219, 221, 224, 225, 226, 226, 302, 302, 305], "ζ = 1": [49, 49, 49, 49, 50, 51, 54, 54, 66, 66, 72, 73, 74, 74, 79, 82, 104, 107, 125, 128, 128, 128, 150, 150, 189, 189, 203, 205, 205, 207, 213, 214, 214, 214, 215, 215, 219, 221, 222, 222, 229, 230, 231, 231, 231, 304, 304, 310]}, "(ζ, ζ, 0)": {"ζ = 0": [0, 0, 0, 43, 43, 43, 43, 43, 43, 43, 43, 52, 52, 52, 55, 55, 55, 153, 155, 155, 155, 171, 171, 171, 203, 203, 203, 209, 211, 211, 211, 214, 214, 214, 215, 215, 216, 216, 216, 217, 217, 217, 219, 219, 219, 299, 299, 299], "ζ = 1/2*": [29, 44, 47, 48, 54, 56, 56, 57, 58, 59, 61, 66, 68, 69, 70, 73, 80, 124, 127, 142, 142, 143, 144, 155, 192, 198, 200, 205, 206, 213, 213, 214, 215, 215, 216, 217, 218, 218, 220, 222, 224, 225, 228, 228, 230, 301, 304, 307], "ζ = 1": [49, 49, 49, 49, 50, 51, 54, 54, 66, 66, 72, 73, 74, 74, 79, 82, 104, 107, 125, 128, 128, 128, 150, 150, 189, 189, 203, 205, 205, 207, 213, 214, 214, 214, 215, 215, 219, 221, 222, 222, 229, 230, 231, 231, 231, 304, 304, 310]}, "(ζ, ζ, ζ)": {"ζ = 0": [0, 0, 0, 43, 43, 43, 43, 43, 43, 43, 43, 52, 52, 52, 55, 55, 55, 153, 155, 155, 155, 171, 171, 171, 203, 203, 203, 209, 211, 211, 211, 214, 214, 214, 215, 215, 216, 216, 216, 217, 217, 217, 219, 219, 219, 299, 299, 299], "ζ = 1/4*": [21, 21, 42, 42, 47, 47, 47, 54, 54, 56, 56, 58, 58, 58, 63, 63, 65, 138, 146, 147, 147, 159, 159, 159, 202, 202, 202, 206, 206, 207, 213, 214, 214, 215, 215, 217, 217, 218, 220, 220, 220, 223, 224, 224, 224, 300, 300, 305], "ζ = 1/2": [36, 36, 37, 37, 51, 51, 52, 54, 56, 56, 71, 71, 71, 74, 74, 76, 101, 103, 141, 142, 142, 143, 143, 143, 200, 200, 200, 204, 204, 206, 213, 214, 214, 215, 215, 216, 216, 217, 222, 222, 226, 228, 228, 229, 229, 301, 301, 311]}}, "density_of_states": {"bin_width_cm-1": 20, "percent_of_modes": [0, 2, 18, 14, 1, 2, 5, 8, 1, 5, 25, 14, 0, 0, 0, 6]}, "mean_frequency_cm-1": 154, "mean_frequency_by_element_cm-1": {"In": 121, "As": 174, "P": 278}, "debye_temperature_of_the_mean_frequency_K": 296, "widest_gap_cm-1": 67, "branch_groups": [{"branches": 24, "range_cm-1": [0, 171], "kinetic_energy_percent": {"In": 74, "As": 25}}, {"branches": 21, "range_cm-1": [189, 232], "kinetic_energy_percent": {"As": 71, "In": 28}}, {"branches": 3, "range_cm-1": [299, 311], "kinetic_energy_percent": {"P": 88, "In": 11}}], "zero_point_energy_meV_per_atom": 28.7, "vibrational_free_energy_meV_per_atom": {"50 K": 28, "100 K": 22, "200 K": -1, "298 K": -35, "600 K": -181, "1000 K": -436}, "vibrational_entropy_J_per_K_mol_atoms": {"50 K": 6.0, "100 K": 14.8, "200 K": 28.4, "298 K": 37.6, "600 K": 54.5, "1000 K": 67.1}, "isochoric_heat_capacity_J_per_K_mol_atoms": {"50 K": 9.0, "100 K": 16.5, "200 K": 22.1, "298 K": 23.6, "600 K": 24.6, "1000 K": 24.8}, "isochoric_specific_heat_at_298_K_J_per_g_K": 0.256, "mean_on_site_force_constant_N_per_m": {"In": 132, "As": 154, "P": 151}, "rms_displacement_along_one_axis_at_298_K_Å": {"In": 0.113, "As": 0.105, "P": 0.102}, "rms_displacement_along_one_axis_at_0_K_Å": {"In": 0.042, "As": 0.043, "P": 0.05}}, "ground_state": {"method": "r²SCAN+rVV10", "program": "dft", "energy_above_hull_meV_per_atom": 2, "magnetic_order": "none"}, "notes_on_the_results": {"notes": ["With so small a gap the electrons are smeared by 0.15 eV, as a metal's are, which can put some of them across it.", "The zone's boundary is listed only where a wave doubles the cell. The softest mode there has 64% of its kinetic energy on In and 36% on As, and moves the atoms mostly across the wavevector.", "The remaining notes are on the crystal's structure and ground state.", "In r²SCAN+rVV10, a gap as narrow as this crystal's is often half the real one, or less."]}, "run_times": {"this_property": ["r²SCAN+rVV10 single point, 6 runs (16 atoms, 6×6×6 k-mesh): 42 s to 14 min each on 4 vCPUs, summing to 32 min.", "r²SCAN+rVV10 single point, 19 runs: from 58 s (16 atoms, 6×6×6 k-mesh) to 2.9 min (32 atoms, 108 k-points) on 16 vCPUs, summing to 36 min.", "r²SCAN+rVV10 single point, 2 runs (32 atoms, 108 k-points): 6 to 7 s each on one H100 GPU.", "phonopy, phonon spectrum and thermal properties from given force constants (16 atoms): 2 s on 4 vCPUs (AMD EPYC).", "phonopy, phonon density of states from given force constants (16 atoms): 1 s on 4 vCPUs (Intel Xeon).", "phonopy, phonon dispersion from given force constants (16 atoms): 2 s on 4 vCPUs (AMD EPYC).", "Together these used 12 vCPU-hours and 13 s of an H100."]}}